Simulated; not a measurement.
{"formula": "CeRu2Si2", "space_group": "I4/mmm", "property": "magnetic ground state among collinear orders", "method": {"name": "r²SCAN", "program": "dft", "known_error": "On compounds of Ce, Yb and the actinides in our tests, it told rightly whether a magnet has a net moment or is an antiferromagnet in 29 of 41, and gave moments to 30 of 43 that have no magnetic order."}, "notes": ["The moments are spins alone, and a site's is that within a sphere whose radius is about 0.4 of its atom's shortest bond.", "The polarisation is averaged over about 0.1 eV.", "r²SCAN leaves the 4f electron of trivalent Ce at the Fermi level, which can make an insulator a metal. A partly filled 4f shell has several states in r²SCAN, and a calculation can end in one that is up to 0.1 eV per atom above the lowest.", "r²SCAN can give a metal moments that are too large, or that the real one lacks, and can choose the wrong order.", "The moment on Ce is the spin alone, without the orbital moment, which opposes the spin and is usually larger."], "caution": "Some of these results are doubtful; see the notes after them.", "values": {"magnetic_order": "ferromagnetic", "kind_of_order_is_decided_in_this_method": true, "net_moment_μB_per_formula_unit": 0.97, "magnetisation_T": 0.13, "site_moments_μB": {"Ce": 0.83}, "spin_polarisation_at_fermi_level_percent": 34, "list_of_orders": [{"order": "parallel spins", "energy_meV_per_magnetic_atom": 0}, {"order": "spins opposed in 1/4 of the Ce–Ce pairs at 4.20 Å and 1/4 at 5.70 Å", "energy_meV_per_magnetic_atom": 10.7}, {"order": "spins opposed in half of the Ce–Ce pairs at 4.20 Å and half at 5.70 Å", "energy_meV_per_magnetic_atom": 17.6}, {"order": "spins opposed in none of the Ce–Ce pairs at 4.20 Å and all at 5.70 Å", "energy_meV_per_magnetic_atom": 23}, {"order": "spins opposed in all of the Ce–Ce pairs at 4.20 Å and half at 5.70 Å", "energy_meV_per_magnetic_atom": 47}]}, "structure": {"cell": {"a": 4.201, "c": 9.72}, "sites": [["Ce", "2a", 0, 0, 0], ["Ru", "4d", 0, 0.5, 0.25], ["Si", "4e", 0, 0, 0.3644]], "relaxed_in": "r²SCAN", "starting_structure": "a measured one from the Crystallography Open Database"}, "measured": ["Measurements find no magnetic order, down to 170 μK, by ac susceptibility and static magnetisation, on a single crystal (Takahashi et al., arXiv:cond-mat/0212238, 2002)."], "ground_state": {"method": "r²SCAN", "program": "dft", "energy_above_hull_meV_per_atom": 0}, "notes_on_the_results": {"notes": ["By their coarse meshes of k-points, the list's energies can be several meV off.", "This is the lowest state found from six collinear starts. The list's distances and energies, per Ce, are from rougher runs with fewer k-points, on the structure relaxed from parallel spins. With the full k-points, and relaxed only where that promised a gain, the best other state of short period lies 21 meV per Ce higher. An order that turns over less often, as with two layers up and two down, lies closer to parallel spins, at +12.6 meV per Ce with the full k-points, but isn't counted as the best other state. The list leaves out the state without moments, which lies at +121."]}}